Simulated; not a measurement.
{"formula": "V3W2Cr4", "space_group": "P-3m1", "property": "optical response and colour of a metal", "method": {"name": "r²SCAN", "program": "dft", "known_error": "In our tests on 21 metals, its reflectance near 633 nm missed the measured one by 4 percentage points in the median, but by 19 to 28 in copper, TiN and AuAl₂, and in an earlier test by 38 in VN."}, "notes": ["The spectrum is that of independent particles, without local fields or spin–orbit coupling. The free electrons' damping isn't calculated, but taken as 0.1 eV. The transitions between bands are smeared by 0.1 eV, and their lifetimes, which would smooth peaks and dips, are left out.", "A reflectance is a flat surface's at normal incidence, and the colour is that of its mirror reflection in daylight. They and ε are means over polarisations. The film is free-standing and has that mean ε, and the sunlight is AM1.5G. The sphere is far smaller than the wavelength, and a value for a range is a mean over photon energy. The dip is the lowest clear local minimum from 390 to 750 nm, and its place is only rough.", "The lowest plasmon is taken as the first energy at which ε₁ rises through zero with an ε₂ under 2, or under 5 if that zero is sharp. The strongest peak of energy loss can lie far higher. Over 8 eV ε₁ often grazes zero, so the plasmon can be many eV wide, and another zero could have counted. Its energy hasn't been tested against measurement.", "The remaining notes are on the crystal's structure and ground state.", "r²SCAN puts the magnetic metals Cr, Fe and Co too low in energy beside many of their compounds, so one that has been made can seem unstable, most of all where that element is among its competing phases."], "values": {"unscreened_plasma_energy_of_free_electrons_eV": 5.86, "least_unscreened_plasma_energy_over_polarisations_eV": 5.37, "polarisation_of_plasmon_and_onset": "across c", "lowest_plasmon_eV": 11.04, "interband_onset_eV": null, "reflectance_percent": {"450 nm": 57, "550 nm": 58, "633 nm": 58, "650 nm": 59}, "permittivity_at_633_nm": {"ε1": 2.3, "ε2": 29}, "dip_in_reflectance": {"wavelength_nm": 410, "reflectance_percent": 57}, "interband_ε2": {"0.5 eV": 66, "0.75 eV": 53, "1 eV": 39, "1.25 eV": 37, "1.5 eV": 35, "2 eV": 28, "3 eV": 25, "5 eV": 16}, "colour_CIELAB": {"L*": 81, "a*": 0, "b*": 0, "C*": 1}, "sunlight_absorbed_by_an_opaque_piece_percent": 36, "daylight_through_a_10_nm_film_percent": 14, "width_of_hyperbolic_range_eV": 0.0, "absorption_of_a_small_sphere_in_water_um2_per_um3": {"400 to 700 nm": 9.2, "700 to 1350 nm": 3.9}, "mean_interband_ε2_from_800_to_2500_nm": 44}, "structure": {"cell": {"a": 4.175, "c": 7.718}, "sites": [["V", "1a", 0, 0, 0], ["V", "2d", "1/3", "2/3", 0.4373], ["W", "2d", "1/3", "2/3", 0.78], ["Cr", "2c", 0, 0, 0.339], ["Cr", "2d", "1/3", "2/3", 0.1112]], "relaxed_in": "r²SCAN", "starting_structure": "a calculated one from the Alexandria database"}, "ground_state": {"method": "r²SCAN", "program": "dft", "energy_above_hull_meV_per_atom": 80, "magnetic_order": "none"}, "notes_on_the_results": {"notes": ["The free electrons' plasma energy is 5.86 eV (6.1 across c and 5.4 along c). The plasmon is given for light polarised across c, where the crystal conducts best. That polarisation's ε₁ first rises through zero at 1.68 eV, but with an ε₂ of 31 that is too damped to count as a plasmon. The lowest zero that is sharp, or has little loss, is the plasmon at 11.04 eV.", "For light polarised across c, the ε₂ of the transitions between bands is already over 1 at 0.3 eV, the lowest energy that is looked at, so no onset is given. A clear window, in which it stays under 1 just above the plasmon, is looked for only where the plasmon lies under 5 eV.", "The absorption of a small sphere of it in water has no strong, clear peak between 0.5 and 5 eV, but rises to 24 μm² per μm³ by 5 eV. The sphere's plasmon needs ε₁ near −3.5 and a small ε₂.", "From 1.68 eV to 1.88 eV, ε₁ is negative for one polarisation and positive for another, and that is the widest of several such stretches. But to count as hyperbolic it has to be larger in size than ε₂ in both, and no such range is 0.05 eV wide. Within that stretch it comes nearest at 1.77 eV, where ε is 1.3 + 30i across c and −1.2 + 31i along c."]}, "run_times": {"this_property": ["r²SCAN single point with independent-particle optics (9 atoms, 576 k-points, 146 bands, k·p interpolation between the k-points): 2.1 min on 4 vCPUs (AMD EPYC)."]}}